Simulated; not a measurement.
{"step": "BH2OC(CF3)(CHC(CF3)(O))* → BHOC(CF3)(CHC(CF3)(O))* + H*", "face": "Rh(211)", "about": "Part of a network of reactions for the thermal atomic layer deposition of Rh on itself. The slab was cut from the crystal at rev-vdW-DF2's lattice (a = 3.811 Å), and is 8.4 Å thick, with its lowest 50% of atoms held. It has (111) terraces three atoms wide, between (100) steps. In rev-vdW-DF2's tests of this slab with Cl, CO and an adatom, a finer k-mesh than the energies' moved an energy of adsorption by up to 0.02 eV (1.3%), a wider cell (where the site was the same) by 0.006 eV (0.4%), and more held layers by 0.03 eV (1.7%), where the percentages are of those energies' mean size. The clean slab has no moment in rev-vdW-DF2, but r²SCAN+rVV10 has a magnetic state that is 2 meV an atom lower, which isn't used.", "method": "Plane-wave PAW DFT in our DFT code. rev-vdW-DF2 made the structures and vibrations, from starts that learned potentials proposed, and r²SCAN+rVV10, optB88-vdW and RPBE are single points on those structures. optB88-vdW is close kin to rev-vdW-DF2, so their agreement shows little, and RPBE has no dispersion, so it binds large fragments too weakly. A star marks what is adsorbed. Each fragment is alone in its cell on a clean face, where a film that grows is crowded and rough. Energies are electronic, with no zero-point energy unless they say so. The slab is Rh120, with its lowest 60 atoms held, in a cell of 1.78 nm² by 25 Å, with a dipole correction. Its k-mesh is 2×2 shifted for structures and 2×2 shifted for energies, which are extrapolated from a Gaussian smearing of 0.2 eV. Each energy had a search for lower electronic states. rev-vdW-DF2's also tested for a magnet, and the other methods have spin only where it found one. Wavenumbers are with the slab held still, so by the reduced mass the stretch of a bond to one of its atoms is too low, by up to about half where that atom is much the lighter. Reactants and products are each at their lowest found, and apart, from runs that aren't among those timed here. Free molecules and solids were relaxed in rev-vdW-DF2 too, in cells and meshes of their own, and each method has one cutoff for them and the slab. Atoms count as bonded within 1.22 times the sum of their covalent radii plus 0.1 Å, and hollows of different stacking aren't told apart.", "search": "The learned potential PET-MAD began 18 scans and 40 guesses with the bonds half made, and refined the lowest, which it also tried at 24 other places. Another learned potential climbed from 32 copies of the lowest tops. DFT tried 3 of the lowest paths, and a lower one may exist. Moves between sites and conformers are taken to be faster than the step. One calculator jumped between all these structures, which is the likely cause of any warning on its trajectory's energy.", "known_errors": ["Against 15 barriers of small molecules on Ru, Rh, Ir and NiAl, derived from measurements (three are those of functionals that match molecular beams, one of them RPBE), the mean absolute error was 0.41 eV (46% of the mean size) in rev-vdW-DF2, 0.50 (55%) in r²SCAN+rVV10, 0.35 (39%) in optB88-vdW and 0.16 (18%) in RPBE. On average rev-vdW-DF2 put the 7 from the gas 0.56 eV (77%) too low, the 5 splittings on the surface 0.29 eV (31%) too low and the 3 recombinations 0.28 eV (22%) too high. In rev-vdW-DF2, 29 differences between them of over 0.2 eV (0.87 on average) were 58% off, and 86% had the right sign. So rev-vdW-DF2 missed our pass mark (0.2 eV and 25%, with differences under 50% off and 85% right in sign). RPBE met it. Trends between faces are barely tested. No measured case had a halogen, a precursor or a large ligand, or was on Mo or a silicide.", "A random 162 steps were searched again on PET-MAD alone, about three times as hard and from another seed. In rev-vdW-DF2 its top was over 0.1 eV lower (about 14% of a typical barrier) in 24, and that much higher in 11. Only 10 of the lower ones were converged saddles that lead to the products, and those were at most 0.5 eV lower.", "As a test of the program alone, VASP made r²SCAN+rVV10 single points on the same structures for 1099 steps of smaller fragments without spin. Its barriers differed from our DFT code's by a mean 0.004 eV (0.6% of their mean size), and by at most 0.03."], "outcome": "The top is a saddle that was converged on DFT's forces, with a negative curvature along its mode. DFT relaxations from its two sides gave the structures before and after it. Those could stop at 0.05 eV/Å, so either may be a shelf and no true minimum.", "top_above_the_reactants_eV": {"rev-vdW-DF2": 0.18, "r²SCAN+rVV10": 0.24, "optB88-vdW": 0.23, "RPBE": -0.25, "range": "0.49 eV, 218% of their mean size (0.06 eV without RPBE)"}, "top_above_the_free_molecule_eV": {"rev-vdW-DF2": -2.7, "r²SCAN+rVV10": -3.45, "optB88-vdW": -2.57, "RPBE": -0.83, "range": "2.62 eV, 110% of their mean size (0.88 eV without RPBE)", "signs": "agree"}, "reaction_energy_eV": {"rev-vdW-DF2": -0.32, "r²SCAN+rVV10": -0.3, "optB88-vdW": -0.25, "RPBE": -0.5, "range": "0.25 eV, 73% of their mean size (0.07 eV without RPBE)", "signs": "agree"}, "rates": {"about": "By transition-state theory, at kT/h over the highest in free energy of the top and the two sides, with no tunnelling, diffusion or count of equivalent paths. Where two fragments meet, a constant is per site, and is to be multiplied by both coverages. The adsorbate's atoms vibrate harmonically on a rigid slab, with imaginary modes and those under 50 cm⁻¹ raised to that, which understates the entropy of what is loosely bound.", "°C": [200, 300, 400], "forward": {"rev-vdW-DF2_zero_point_change_to_the_top_eV": -0.02, "rev-vdW-DF2_prefactor_over_the_top_at_300_°C_per_s": "1.9e+13", "log10_rate_constant_per_s": {"rev-vdW-DF2": [11.6, 11.9, 12.2], "r²SCAN+rVV10": [10.9, 11.4, 11.7], "optB88-vdW": [11.0, 11.5, 11.8], "RPBE": [13.0, 13.1, 13.1], "range": [2.1, 1.7, 1.4], "range_without_RPBE": [0.7, 0.5, 0.5]}}, "backward": {"rev-vdW-DF2_zero_point_change_to_the_top_eV": 0.06, "rev-vdW-DF2_prefactor_over_the_top_at_300_°C_per_s": "5.7e+12", "log10_rate_constant_per_s": {"rev-vdW-DF2": [6.8, 7.8, 8.6], "r²SCAN+rVV10": [6.3, 7.5, 8.3], "optB88-vdW": [6.9, 8.0, 8.7], "RPBE": [6.2, 7.4, 8.2], "range": [0.7, 0.6, 0.5], "range_without_RPBE": [0.6, 0.5, 0.4]}}, "from_the_gas": {"about": "Of an ideal gas that is trapped at every collision, and then either leaves or takes this step, on 15 sites a nm².", "collisions_per_site_and_s_at_10_Pa": [5400.0, 4900.0, 4600.0], "log10_chance_per_collision": {"rev-vdW-DF2": [0.0, 0.0, 0.0], "r²SCAN+rVV10": [0.0, 0.0, 0.0], "optB88-vdW": [0.0, 0.0, 0.0], "RPBE": [0.0, -0.1, -0.4], "range": [0.0, 0.1, 0.4], "range_without_RPBE": [0.0, 0.0, 0.0]}}}, "in_rev-vdW-DF2": {"apart": {"BH2OC(CF3)(CHC(CF3)(O))*": "B to 2 Rh; H to 1 Rh (×2); C to 1 Rh (×3); O to 2 Rh", "BHOC(CF3)(CHC(CF3)(O))*": "B to 3 Rh; H to 2 Rh; C to 1 Rh (×3); O to 1 Rh", "H*": "H to 2 Rh"}, "along_the_path": {"before": {"eV_against_the_top_on_the_structures_mesh": -0.01, "parting_B1–H3_Å": 1.49, "bonded": "B to 3 Rh; H to 1 Rh (×2); C to 1 Rh (×3); O to 1 Rh"}, "top": {"eV_against_the_top_on_the_structures_mesh": 0.0, "parting_B1–H3_Å": 1.75, "bonded": "B to 3 Rh; H to 1 Rh (×2); C to 1 Rh (×3); O to 1 Rh"}, "after": {"eV_against_the_top_on_the_structures_mesh": -0.18, "parting_B1–H3_Å": 3.25, "bonded": "B to 3 Rh; H to 1 Rh; H to 3 Rh; C to 1 Rh (×3); O to 1 Rh"}}, "at_the_top": {"bonds_to_the_slab_Å": {"B1–Rh(s)": [2.11, 2.15, 2.26], "H2–Rh(s)": [1.66], "H3–Rh(s)": [1.6], "C5–Rh(s)": [2.11], "C6–Rh(s)": [2.2], "C8–Rh(s)": [2.14], "O9–Rh(s)": [2.07]}, "own_bonds_Å": {"B1–H2": 1.47, "B1–O4": 1.4, "O4–C5": 1.41, "C5–C6": 1.43, "C6–C8": 1.47, "C8–O9": 1.31, "C8–C10": 1.54, "C10–F11": 1.36, "C10–F12": 1.35, "C10–F13": 1.36, "C5–C14": 1.52, "C14–F15": 1.35, "C14–F16": 1.35, "C14–F17": 1.37}, "bader_charge_e": -0.53, "bader_charges_e": {"B1": 1.14, "O4": -1.27, "C5": 0.44, "C6": -0.07, "C8": 0.68, "O9": -0.97, "C10": 1.74, "F11": -0.64, "F12": -0.64, "F13": -0.61, "C14": 1.74, "F15": -0.61, "F16": -0.63, "F17": -0.63}, "work_function_eV": {"clean": 5.14, "with_it": 5.46}, "d_band_centre_of_the_bonded_atoms_when_clean_eV": -1.74, "largest_move_of_a_slab_atom_Å": 0.23, "wavenumbers_cm-1": "248i 36 51 52 56 61 78 102 127 187 212 222 236 287 305 343 357 362 378 390 416 433 454 483 507 525 543 552 607 646 679 717 762 795 856 915 976 1017 1050 1059 1098 1109 1113 1186 1225 1254 1349 1426 1762 1920 3081", "structure_Å": "B1 0.00 0.00 1.02; H2 -1.15 0.90 0.89; H3 -0.62 -1.63 0.89; O4 0.38 0.07 2.36; C5 1.78 0.03 2.21; C6 2.57 1.21 2.05; H7 3.64 1.09 2.23; C8 2.09 2.60 2.04; O9 0.83 2.93 2.05; C10 3.08 3.63 2.63; F11 4.35 3.44 2.19; F12 2.72 4.90 2.34; F13 3.10 3.50 3.98; C14 2.37 -1.12 3.00; F15 2.08 -1.00 4.31; F16 3.72 -1.20 2.87; F17 1.86 -2.33 2.59; Rh(s) 0.02 -1.45 -0.56; Rh(s) -0.55 1.19 -0.63; Rh(s) 2.07 0.24 0.13; Rh(s) 1.40 2.98 0.06"}}, "notes": ["Whatever has over nine atoms other than H is in a wider cell than the rest. Each energy is taken against its own cell's clean slab.", "No barrier was sought between the gas and its adsorbed state.", "In RPBE the top lies below the reactants or the products, so the barrier is only the rise to the higher of those."], "run_times": ["a search for a fragment's poses with the learned potential PET-MAD (137 atoms): 3,086 s on 16 vCPUs (Intel Xeon).", "a search for a step's saddles with the learned potential PET-MAD (137 atoms): 1,477 s on 16 vCPUs (AMD EPYC).", "rev-vdW-DF2 search for a saddle and its ends in our DFT code, with the learned potential PET-MAD choosing the steps, 2 runs (137 atoms): 1,575 to 2,191 s each on 16 vCPUs (AMD EPYC).", "rev-vdW-DF2 relaxation of a slab in our DFT code (120 atoms): 124 s on 16 vCPUs (AMD EPYC).", "rev-vdW-DF2 single point on a slab in our DFT code, with a search for lower electronic states, 3 runs (120 to 137 atoms): 351 to 782 s each on 16 vCPUs (Intel Xeon).", "r²SCAN+rVV10 single point on a slab in our DFT code, with a search for lower electronic states, 2 runs (120 to 137 atoms): 295 to 1,423 s each on 16 vCPUs (AMD EPYC, Intel Xeon).", "optB88-vdW single point on a slab in our DFT code, with a search for lower electronic states, 2 runs (120 to 137 atoms): 85 to 274 s each on 16 vCPUs (AMD EPYC, Intel Xeon).", "RPBE single point on a slab in our DFT code, with a search for lower electronic states, 2 runs (120 to 137 atoms): 174 to 226 s each on 16 vCPUs (Intel Xeon).", "searches for saddles and their ends with a learned potential, and not DFT (137 atoms): 34 s on one shared H100.", "rev-vdW-DF2 force constants of an adsorbate by finite differences in our DFT code, 3 runs (137 atoms): 1,429 to 3,326 s each on 16 vCPUs (AMD EPYC, Intel Xeon)."]}